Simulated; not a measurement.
{"formula": "LaPt3Sb", "space_group": "I4mm", "property": "band gap", "method": {"name": "HSE06, without phonons or spin–orbit coupling", "program": "dft", "known_error": "In our tests HSE06 closed several narrow gaps, of up to 0.3 eV, and an optical one of 0.75 eV. A zero can also be false where the real crystal has a lower symmetry."}, "caution": "The crystal's structure or ground state is in some doubt; see the notes after the results.", "structure": {"cell": {"a": 4.22, "c": 11.795}, "sites": [["La", "2a", 0, 0, 0], ["Pt", "2a", 0, 0, 0.4294], ["Pt", "4b", 0, 0.5, 0.2773], ["Sb", "2a", 0, 0, 0.6461]], "relaxed_in": "r²SCAN", "starting_structure": "a guess, made by putting other elements into a known structure and scaling its cell"}, "values": {"band_gap_eV": 0.0, "band_gap_with_spin_orbit_eV": null}, "ground_state": {"method": "r²SCAN", "program": "dft", "energy_above_hull_meV_per_atom": 78, "band_gap_eV": 0.0, "band_gap_with_spin_orbit_eV": 0.0, "magnetic_order": "none"}, "notes_on_the_results": {"notes": ["HSE06 with spin–orbit coupling wasn't run, since so plain a metal would have no gap with it either.", "The remaining notes are on the crystal's structure and ground state.", "The crystal's relaxation moved far from the starting structure."]}, "run_times": {"this_property": ["HSE06 single point with band energies (5 atoms, 147 k-points, bands at 5 k-points): 12 s on 16 vCPUs (AMD EPYC)."]}}